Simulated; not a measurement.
{"step": "Mo(C6H6)2* → Mo(cyclo[CCHCHCHCHCH])(C6H6)* + H*", "covered_by": "N(CH3)2*, 6 in the cell, or 3.6 a nm²", "abbreviations": {"C6H6": "benzene, C6H6"}, "face": "tetragonal MoSi₂(112)", "about": "Part of a network of reactions for the thermal atomic layer deposition of MoSi2 on itself. The slab was cut from the crystal at rev-vdW-DF2's lattice (a = 3.215, c = 7.867 Å), and is 8.3 Å thick, with its lowest 57% of atoms held and Si outermost. In rev-vdW-DF2 it had the lowest surface energy of 19 endings of 9 low-index faces that aren't polar, each in its smallest cell, at chemical potentials midway between those of the film's equilibria with its two neighbouring solids. In rev-vdW-DF2's tests of this slab with Cl, CO and an adatom, a finer k-mesh than the energies' moved an energy of adsorption by up to 0.02 eV (1.8%), a wider cell (where the site was the same) by 0.03 eV (2.3%), and more held layers by 0.09 eV (7.4%), where the percentages are of those energies' mean size. Its outer atoms shift off their symmetric places, in patterns that lie within 0.02 eV a cell of one another. The film is taken to be this form of the crystal, though it may grow in another, or be amorphous.", "method": "Plane-wave PAW DFT in our DFT code. rev-vdW-DF2 made the structures and vibrations, from starts that learned potentials proposed, and r²SCAN+rVV10, optB88-vdW and RPBE are single points on those structures. optB88-vdW is close kin to rev-vdW-DF2, so their agreement shows little. RPBE has no dispersion, so it binds large fragments too weakly, to the slab and to each other. A star marks what is adsorbed. Energies are electronic, with no zero-point energy unless they say so. PET-MAD ran with D3 dispersion. The slab is Mo32Si80, with its lowest 64 atoms held, in a cell of 1.65 nm² by 27.5 Å, with a dipole correction. Its k-mesh is 2×2 shifted for structures and 2×2 shifted for energies, which are extrapolated from a Gaussian smearing of 0.2 eV. Each energy had a search for lower electronic states. rev-vdW-DF2's also tested for a magnet, and the other methods have spin only where it found one. In a bond or a structure the slab's atoms are marked (s) and the layer's (l), and z is from the slab's highest atom under the layer alone. Atoms count as bonded within 1.22 times the sum of their covalent radii plus 0.1 Å, and hollows of different stacking aren't told apart. Wavenumbers are with the slab held still, so by the reduced mass the stretch of a bond to one of its atoms is too low, by up to about half where that atom is much the lighter. The layer is held still too, so the stretch of a heavy atom's bond to one of its light atoms can be several times too low. The layer's copies are spectators, and whatever the equation names is added to them. Every structure has that same count, which stay whole on the slab but are arranged anew, and its energy is taken against the layer alone, as its own search arranged it, which needn't be the lowest way. What is added can squeeze the spectators into the rest of a small cell, which can cost more than on a wide face at this coverage. Only a metal atom that is added, bare or in a complex, may bond to spectators, and not if one of its ligands is their like. Any other bond to one counts as another species, and so as another step. Whether such a layer would form, or last at a process's temperature, isn't tested here. Each reactant and product is at its lowest found, in a cell of its own with the whole layer. But Mo(C6H6)2* was sought by landing the free molecule, so a lower form may lie behind a barrier. A path may pass through such a form, and the values still count from the given one.", "the_layer_alone_in_rev-vdW-DF2": {"copies_by_their_bonds": {"N to 1 Si": 6}}, "search": "The learned potential PET-MAD began 18 scans and 40 guesses with the bonds half made, tried tops in 112 further arrangements of the spectators, and refined the lowest. DFT tried 3 of its lowest paths, and a lower one may exist. Moves between sites, of the spectators too, are taken to be faster than the step.", "known_errors": ["Against 15 barriers of small molecules on Ru, Rh, Ir and NiAl, derived from measurements (three are those of functionals that match molecular beams, one of them RPBE), the mean absolute error was 0.41 eV (46% of the mean size) in rev-vdW-DF2, 0.50 (55%) in r²SCAN+rVV10, 0.35 (39%) in optB88-vdW and 0.16 (18%) in RPBE. On average rev-vdW-DF2 put the 7 from the gas 0.56 eV (77%) too low, the 5 splittings on the surface 0.29 eV (31%) too low and the 3 recombinations 0.28 eV (22%) too high. In rev-vdW-DF2, 29 differences between them of over 0.2 eV (0.87 on average) were 58% off, and 86% had the right sign. So rev-vdW-DF2 missed our pass mark (0.2 eV and 25%, with differences under 50% off and 85% right in sign). RPBE met it. Trends between faces are barely tested. No measured case had a halogen, a precursor or a large ligand, or was on Mo or a silicide.", "In all 26 whole reactions that were checked against tabulated enthalpies (of metal halides, carbonyls and RuO₄), all four methods put the way from the gaseous precursor to the film too far uphill, by a mean 1.6 to 1.9 eV a molecule (47% to 57% of the mean size). Their spread doesn't show this error, and how it's shared among the steps is unknown.", "That check is of clean faces. Among spectators only two values were checked, water's binding among O on Ru and CO's barrier to burning among O on Rh (with 0.44 of a layer, against the measured 0.5), and the mean absolute error was 0.18 eV (20% of the mean size) in rev-vdW-DF2, 0.33 (37%) in r²SCAN+rVV10, 0.18 (21%) in optB88-vdW and 0.27 (30%) in RPBE. These are too few for a pass.", "A lower arrangement may exist. A fragment that is no step's reactant has seldom had such a start.", "Of 161 random states and tops on covered faces, a search twice as long from another seed found one lower by over 0.1 eV for 29 (18%), by 1.12 eV at most, and only a higher one for 25. It found one for 1 of the 2 that had none.", "In 14 random cases with no spin in the narrower cells, VASP's r²SCAN+rVV10 gave the saddles' heights over their two ends within 0.008 eV of this program's on average (1.0% of their mean size), and 0.04 eV at worst."], "outcome": "The top is a saddle that was converged on DFT's forces, with a negative curvature along its mode. DFT relaxations from its two sides gave the structures before and after it. Those could stop at 0.05 eV/Å, so either may be a shelf and no true minimum.", "top_above_the_reactants_eV": {"covered": {"rev-vdW-DF2": 1.49, "r²SCAN+rVV10": 1.3, "optB88-vdW": 1.54, "RPBE": 2.87, "range": "1.57 eV, 87% of their mean size (0.24 eV without RPBE)"}}, "top_above_the_free_molecule_eV": {"covered": {"rev-vdW-DF2": 0.78, "r²SCAN+rVV10": 0.45, "optB88-vdW": 0.6, "RPBE": 3.56, "range": "3.11 eV, 231% of their mean size (0.33 eV without RPBE)", "signs": "agree"}}, "rates": {"about": "By transition-state theory, at kT/h over the highest in free energy of the top and the two sides, with no tunnelling, diffusion or count of equivalent paths. Where two fragments meet, a constant is per site, and is to be multiplied by both coverages. The adsorbate's atoms vibrate harmonically on a rigid slab, with imaginary modes and those under 50 cm⁻¹ raised to that, which understates the entropy of what is loosely bound. They leave out the layer's own vibrations and the entropy of its arrangements. The products apart have no energy here, so no rise to them is counted.", "°C": [200, 300, 400], "forward": {"rev-vdW-DF2_zero_point_change_to_the_top_eV": -0.18, "rev-vdW-DF2_prefactor_over_the_top_at_300_°C_per_s": "4.6e+11", "log10_rate_constant_per_s": {"rev-vdW-DF2": [-2.4, 0.1, 1.8], "r²SCAN+rVV10": [-0.3, 1.8, 3.3], "optB88-vdW": [-3.0, -0.4, 1.5], "RPBE": [-17.1, -12.0, -8.5], "range": [16.8, 13.8, 11.8], "range_without_RPBE": [2.7, 2.2, 1.8]}}, "from_the_gas": {"about": "Of an ideal gas that is trapped at every collision, and then either leaves or takes this step, on 15 sites a nm². It assumes a free way to where the path begins, which may be a ready hole in the layer, so the real chance may be orders of magnitude lower.", "collisions_per_site_and_s_at_10_Pa": [5100.0, 4600.0, 4300.0], "log10_chance_per_collision_if_the_way_in_is_free": {"rev-vdW-DF2": [-12.2, -10.8, -9.7], "r²SCAN+rVV10": [-8.6, -7.9, -7.3], "optB88-vdW": [-10.3, -9.2, -8.4], "RPBE": [-41.8, -35.2, -30.5], "range": [33.2, 27.3, 23.2], "range_without_RPBE": [3.6, 2.9, 2.4]}}}, "in_rev-vdW-DF2": {"apart": {"Mo(C6H6)2*": "it lies clear of the slab"}, "along_the_path": {"before": {"eV_against_the_top_on_the_structures_mesh": -0.39, "parting_C2–H3_Å": 1.12, "bonded": "C to 1 Si"}, "top": {"eV_against_the_top_on_the_structures_mesh": 0.0, "parting_C2–H3_Å": 1.3, "bonded": "C to 1 Si"}, "after": {"eV_against_the_top_on_the_structures_mesh": -1.08, "parting_C2–H3_Å": 2.95, "bonded": "C to 1 Si; H to 2 Si"}}, "at_the_top": {"bonds_to_the_slab_Å": {"C2–Si(s)": [1.96]}, "own_bonds_Å": {"Mo1–C2": 2.52, "C2–H3": 1.3, "Mo1–C4": 2.22, "C2–C4": 1.47, "Mo1–C6": 2.24, "C4–C6": 1.43, "Mo1–C8": 2.29, "C6–C8": 1.42, "Mo1–C10": 2.28, "C8–C10": 1.42, "Mo1–C12": 2.27, "C2–C12": 1.48, "C10–C12": 1.43, "Mo1–C14": 2.24, "Mo1–C16": 2.23, "C14–C16": 1.43, "Mo1–C18": 2.3, "C16–C18": 1.42, "Mo1–C20": 2.3, "C18–C20": 1.42, "Mo1–C22": 2.25, "C20–C22": 1.44, "Mo1–C24": 2.28, "C14–C24": 1.42, "C22–C24": 1.43}, "bader_charge_e": -0.48, "bader_charges_e": {"Mo1": 1.16, "C2": -0.6, "C4": -0.17, "C6": -0.13, "C8": -0.13, "C10": -0.14, "C12": -0.18, "C14": -0.13, "C16": -0.14, "C18": -0.12, "C20": -0.13, "C22": -0.14, "C24": -0.12}, "work_function_eV": {"the_layer_alone": 3.75, "with_it": 3.36}, "moment_of_the_cell_μB": 0.64, "wavenumbers_cm-1": "582i 45 54 69 83 92 114 133 179 220 290 323 358 366 398 403 416 424 460 516 584 586 606 611 617 719 757 761 800 802 818 829 847 855 879 891 911 924 940 957 982 985 992 992 997 1013 1103 1109 1116 1119 1125 1137 1218 1292 1303 1359 1369 1375 1406 1414 1427 1432 1451 1473 3048 3063 3065 3073 3075 3078 3086 3088 3092 3092 3098", "to_the_nearest_spectators_Å": ["H19–H(l) 2.19", "H13–N(l) 2.27", "C14–H(l) 2.32"], "structure_Å": "Mo1 0.00 0.00 3.69; C2 -0.74 1.37 1.71; H3 -1.28 2.32 1.00; C4 -1.75 0.66 2.51; H5 -2.45 0.01 1.98; C6 -1.99 1.02 3.87; H7 -2.86 0.63 4.40; C8 -1.05 1.84 4.56; H9 -1.19 2.07 5.62; C10 0.13 2.27 3.89; H11 0.90 2.81 4.46; C12 0.36 1.91 2.53; H13 1.27 2.24 2.03; C14 -0.52 -2.15 3.37; H15 -1.44 -2.48 2.89; C16 0.60 -1.81 2.54; H17 0.55 -1.98 1.46; C18 1.79 -1.33 3.14; H19 2.63 -1.06 2.51; C20 1.85 -1.09 4.54; H21 2.74 -0.64 4.98; C22 0.70 -1.35 5.36; H23 0.73 -1.17 6.43; C24 -0.46 -1.96 4.77; H25 -1.33 -2.17 5.39; Si(s) -0.31 0.69 -0.07; H(l) 4.71 -0.92 1.83; N(l) 2.86 3.84 1.70; H(l) 0.05 -4.40 3.29"}}, "notes": ["On the clean face's lowest proposed path DFT found no saddle, as it only falls towards the products, so there is no top to compare.", "In RPBE the reactant lies above the free molecule at this structure, so barriers and rates from that state mean little there."], "notes_on_the_results": {"doubts": ["The top, with the layer, moves an atom of the slab by about 0.85 Å, so it doesn't simply lie on the face as that was cut."]}, "run_times": ["a search for a fragment's layers with the learned potential PET-MAD (229 atoms): 10,271 s on 16 vCPUs (AMD EPYC).", "anneals by molecular dynamics, and relaxations with a learned potential, and not DFT (166 atoms): 111 s on one shared H100.", "relaxations with a learned potential, and not DFT (166 atoms): 2 s on one shared H100.", "rev-vdW-DF2 relaxation of a slab in our DFT code, 5 runs (166 atoms): 361 to 671 s each on 16 vCPUs (AMD EPYC, Intel Xeon).", "rev-vdW-DF2 single point on a slab in our DFT code, with a search for lower electronic states, 4 runs (166 to 191 atoms): 38 to 684 s each on 16 vCPUs (AMD EPYC, Intel Xeon).", "a search for a fragment's poses with the learned potential PET-MAD (137 atoms): 1,403 s on 16 vCPUs (AMD EPYC).", "a search for a step's saddles with the learned potential PET-MAD, 2 runs (137 to 191 atoms): 3,049 to 3,993 s each on 16 vCPUs (AMD EPYC, Intel Xeon).", "a search for a fragment's poses among spectators with the learned potential PET-MAD (191 atoms): 1,161 s on 16 vCPUs (Intel Xeon).", "rev-vdW-DF2 search for a saddle and its ends in our DFT code, with the learned potential PET-MAD choosing the steps (191 atoms): 5,387 s on 16 vCPUs (AMD EPYC).", "r²SCAN+rVV10 single point on a slab in our DFT code, with a search for lower electronic states, 2 runs (166 to 191 atoms): 119 to 283 s each on 16 vCPUs (AMD EPYC).", "optB88-vdW single point on a slab in our DFT code, with a search for lower electronic states, 2 runs (166 to 191 atoms): 131 to 201 s each on 16 vCPUs (AMD EPYC, Intel Xeon).", "RPBE single point on a slab in our DFT code, with a search for lower electronic states, 2 runs (166 to 191 atoms): 71 to 153 s each on 16 vCPUs (AMD EPYC, Intel Xeon).", "rev-vdW-DF2 force constants of an adsorbate by finite differences in our DFT code, 5 runs (191 atoms): 1,123 to 2,518 s each on 16 vCPUs (AMD EPYC, Intel Xeon)."]}